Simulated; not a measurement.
{"formula": "VCoAs", "space_group": "F-43m", "property": "Bader charges", "method": {"name": "r²SCAN, with Bader's analysis of the density", "program": "our DFT code", "known_error": "In our tests on over 100 crystals, our DFT code's and VASP's mean charges of an element differed by 0.01 e in the median, and by about 0.3 e at most, in perchlorates, where our DFT code's match a calculation with all the electrons."}, "notes": ["A Bader charge is not an oxidation state: in a salt it's usually smaller, and in an alloy it also counts how the atoms share the space.", "Our own script averages the atoms' charges, and gives any maximum of the density on a bond between two like atoms of a non-metal or metalloid to those atoms.", "Electrons between the atoms, as in an electride, count as an atom's unless the density has a maximum there.", "The remaining notes are on the crystal's structure and ground state.", "r²SCAN puts the magnetic metals Cr, Fe and Co too low in energy beside many of their compounds, so one that has been made can seem unstable, most of all where that element is among its competing phases.", "r²SCAN can give a metal moments that are too large, or that the real one lacks, and can choose the wrong order."], "caution": "The crystal's structure or ground state is in some doubt; see the notes after the results.", "structure": {"cell": {"a": 5.507}, "sites": [["V", "4a", 0, 0, 0], ["Co", "4c", 0.25, 0.25, 0.25], ["As", "4b", 0.5, 0.5, 0.5]], "relaxed_in": "r²SCAN", "starting_structure": "a calculated one from the Open Quantum Materials Database"}, "values": {"mean_charges_e": {"V": 1.15, "Co": -0.46, "As": -0.68}, "mean_basin_volumes_Å3": {"V": 10.3, "Co": 12.5, "As": 18.9}}, "ground_state": {"method": "r²SCAN", "program": "our DFT code", "energy_above_hull_meV_per_atom": 69, "magnetic_order": "ferrimagnetic"}, "notes_on_the_results": {"notes": ["The remaining notes are on the crystal's structure and ground state.", "The crystal lies 69 meV per atom above another structure of this formula, one from the Materials Project in space group Pnma."]}, "run_times": {"this_property": ["Our DFT code, r²SCAN single point with Bader charges (3 atoms, 17×17×17 k-mesh, spin-polarised): 56 s on 4 vCPUs (Intel Xeon)."]}}